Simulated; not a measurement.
{"formula": "YMgRhSi2", "space_group": "C2/m", "property": "band gap", "method": {"name": "HSE06, without phonons or spin–orbit coupling", "program": "dft", "known_error": "In our tests HSE06 closed several narrow gaps, of up to 0.3 eV, and an optical one of 0.75 eV. A zero can also be false where the real crystal has a lower symmetry."}, "structure": {"cell": {"a": 10.461, "b": 4.174, "c": 9.887, "beta": 121.48}, "sites": [["Y", "4i", 0.0186, 0, 0.1916], ["Mg", "4i", 0.1753, 0, 0.6072], ["Rh", "4i", 0.2734, 0, 0.1246], ["Si", "4i", 0.3584, 0, 0.9372], ["Si", "4i", 0.4914, 0, 0.6165]], "relaxed_in": "r²SCAN", "starting_structure": "a calculated one from the Open Quantum Materials Database"}, "values": {"band_gap_eV": 0.0}, "ground_state": {"method": "r²SCAN", "program": "dft", "energy_above_hull_meV_per_atom": 107, "band_gap_eV": 0.0, "magnetic_order": "none"}, "run_times": {"this_property": ["HSE06 single point with band energies (10 atoms, 100 k-points, bands at 8 k-points): 35 s on 16 vCPUs (Intel Xeon)."]}}